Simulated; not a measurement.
{"formula": "Mg2Cu3Zn", "space_group": "P6_3/mmc", "property": "optical response and colour of a metal", "method": {"name": "r²SCAN", "program": "dft", "known_error": "In our tests on 21 metals, its reflectance near 633 nm missed the measured one by 4 percentage points in the median, but by 19 to 28 in copper, TiN and AuAl₂, and in an earlier test by 38 in VN."}, "notes": ["The spectrum is that of independent particles, without local fields or spin–orbit coupling. The free electrons' damping isn't calculated, but taken as 0.1 eV. The transitions between bands are smeared by 0.1 eV, and their lifetimes, which would smooth peaks and dips, are left out.", "A reflectance is a flat surface's at normal incidence, and the colour is that of its mirror reflection in daylight. They and ε are means over polarisations. The film is free-standing and has that mean ε, and the sunlight is AM1.5G. The sphere is far smaller than the wavelength, and a value for a range is a mean over photon energy.", "r²SCAN puts the filled d bands of Cu too high, so any transitions from them begin too low, in a true metal by some tenths of an eV.", "The lowest plasmon is taken as the first energy at which ε₁ rises through zero with an ε₂ under 2, or under 5 if that zero is sharp. The strongest peak of energy loss can lie far higher. Over 8 eV ε₁ often grazes zero, so the plasmon can be many eV wide, and another zero could have counted. Its energy hasn't been tested against measurement."], "values": {"unscreened_plasma_energy_of_free_electrons_eV": 5.97, "least_unscreened_plasma_energy_over_polarisations_eV": 4.68, "polarisation_of_plasmon_and_onset": "across c", "lowest_plasmon_eV": 11.78, "interband_onset_eV": null, "reflectance_percent": {"450 nm": 68, "550 nm": 75, "633 nm": 77, "650 nm": 77}, "permittivity_at_633_nm": {"ε1": -19, "ε2": 15}, "interband_ε2": {"0.5 eV": 129, "0.75 eV": 80, "1 eV": 47, "1.25 eV": 30, "1.5 eV": 22, "2 eV": 14, "3 eV": 7.3, "5 eV": 3.9}, "plasmonic_quality_−ε1/ε2_at_633_nm": 1.3, "colour_CIELAB": {"L*": 89, "a*": 0, "b*": 6, "C*": 6}, "sunlight_absorbed_by_an_opaque_piece_percent": 22, "daylight_through_a_10_nm_film_percent": 28, "width_of_hyperbolic_range_eV": 0.0, "absorption_of_a_small_sphere_in_water_um2_per_um3": {"400 to 700 nm": 18, "700 to 1350 nm": 2.7}, "mean_interband_ε2_from_800_to_2500_nm": 57}, "structure": {"cell": {"a": 5.012, "c": 7.938}, "sites": [["Mg", "4f", "1/3", "2/3", 0.0637], ["Cu", "6h", 0.8291, 0.6582, 0.25], ["Zn", "2a", 0, 0, 0]], "relaxed_in": "r²SCAN", "starting_structure": "a calculated one from the Alexandria database"}, "ground_state": {"method": "r²SCAN", "program": "dft", "energy_above_hull_meV_per_atom": 0, "magnetic_order": "none"}, "notes_on_the_results": {"notes": ["The free electrons' plasma energy is 5.97 eV (6.5 across c and 4.7 along c). The plasmon is given for light polarised across c, where the crystal conducts best. With the transitions between bands, the lowest plasmon lies at 11.78 eV, where that polarisation's ε₁ rises through zero and ε₂, with the free electrons' part, is 0.96.", "For light polarised across c, the ε₂ of the transitions between bands is already over 1 at 0.3 eV, the lowest energy that is looked at, so no onset is given. A clear window, in which it stays under 1 just above the plasmon, is looked for only where the plasmon lies under 5 eV.", "At 633 nm, by axis, ε is −16 + 17i across c and −25 + 10i along c. Depending on the polarisation, it reflects 72% across c and 86% along c, a contrast of 14 points.", "The absorption of a small sphere of it in water has no strong, clear peak between 0.5 and 5 eV, but rises to 133 μm² per μm³ by 5 eV. The sphere's plasmon needs ε₁ near −3.5 and a small ε₂.", "From 0.40 eV to 0.51 eV, ε₁ is negative for one polarisation and positive for another. But to count as hyperbolic it has to be larger in size than ε₂ in both, and no such range is 0.05 eV wide. Within that stretch it comes nearest at 0.44 eV, where ε is −215 + 152i across c and 9.3 + 220i along c."]}, "run_times": {"this_property": ["r²SCAN single point with independent-particle optics (12 atoms, 486 k-points, 144 bands, k·p interpolation between the k-points): 2.6 min on 4 vCPUs (Intel Xeon)."]}}